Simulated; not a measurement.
{"formula": "ZnMo2O7", "space_group": "P2_1", "property": "point defect", "of": {"defect": "Al on Zn's site"}, "method": {"name": "HSE06 supercell at one k-point, with the atoms held where r²SCAN left them after a search in PBEsol, and corrected for its size", "program": "VASP 6.6.1, with our DFT code for the band gap and the permittivities, and pydefect 0.10.1 for the correction"}, "notes": ["Charges from +1 to −3 were calculated, in a supercell of 60 atoms whose images lie 9.8 Å apart. There, at one mean-value k-point, away from Γ, VASP relaxed 19 defect structures with PBEsol, and then, with r²SCAN, the best at each charge that the defect held. A relaxation stops, often at its first step in the second functional, once it is predicted to gain under 4 meV more in the first or 8 meV in the second, and that gain is counted. One that runs out of steps may have up to 50 meV left. The size correction (after Kumagai and Oba) uses a static permittivity of 6.3 to 8.3 by axis.", "Only the nearest neighbours are listed, so longer bonds may be left out.", "In such a compound of Mo, HSE06's gap may be too wide as well as too narrow, and the levels' depths err with it.", "The remaining notes are on the crystal's structure and ground state.", "In a wide-gap oxide of Ti, V, Nb, Ta, Mo or W, the gap in r²SCAN is typically 0 to 15% below the measured edge of absorption, by our tests."], "caution": "Some of these results are doubtful; see the notes after them.", "values": {"host_band_gap_eV": 4.85, "stable_charges": [1, 0], "further_charges_may_be_stable": true, "transition_levels": [{"charges": "+1/0", "above_valence_band_eV": 4.02, "below_conduction_band_eV": 0.83}]}, "structure": {"cell": {"a": 5.303, "b": 8.843, "c": 7.757, "beta": 84.76}, "sites": [["Zn", "2a", 0.148, 0, 0.3988], ["Mo", "2a", 0.3249, 0.4749, 0.8893], ["Mo", "2a", 0.3853, 0.6155, 0.3385], ["O", "2a", 0.0248, 0.5058, 0.8195], ["O", "2a", 0.1965, 0.4894, 0.4658], ["O", "2a", 0.2543, 0.7882, 0.409], ["O", "2a", 0.3099, 0.0889, 0.5983], ["O", "2a", 0.4023, 0.2853, 0.8654], ["O", "2a", 0.3266, 0.5333, 0.1191], ["O", "2a", 0.4558, 0.0772, 0.244]], "relaxed_in": "r²SCAN", "starting_structure": "a calculated one from the Alexandria database"}, "ground_state": {"method": "r²SCAN", "program": "our DFT code", "energy_above_hull_meV_per_atom": 52, "magnetic_order": "none"}, "notes_on_the_results": {"notes": ["VASP then ran HSE06 on two of the defect's structures and on the perfect cell, with the atoms held. Those are the states that were stable in r²SCAN or might become so, and the hybrid hasn't tested any other charge. The valence-band top is the perfect cell's highest level, moved by r²SCAN's step from its k-point to the true top, and the gap of 4.9 eV is HSE06's by our DFT code.", "As the Fermi level rises through the gap, the defect's charge goes from +1 to 0. (+1/0) lies 4.02 eV above the valence-band top and 0.83 eV below the conduction-band bottom. No negative state was found to be stable in the gap (but no starting structure put a second electron into the first one's distortion).", "Counting from the valence-band top, the study from r²SCAN's energies, in the same gap, has (+1/0) at 3.48 eV. That study's energy at a charge of 0 isn't plain r²SCAN's, whose self-interaction tends to spread a carrier. The trapped electron's energy is taken from its orbital, as calculated in the same structure without that carrier.", "At a charge of +1, it has 5 O at 1.79 to 1.87 Å, where Zn had 5 O at 1.96 to 2.05 Å. At a charge of 0, with one unpaired electron and 78% of the atoms' spin on one Mo, it has 5 O at 1.76 to 1.91 Å, where Zn had 5 O at 1.96 to 2.05 Å.", "At a charge of 0, HSE06 leaves a force of 0.9 eV/Å, net of any in the perfect cell, on an atom, so that state might gain up to some tenths of an eV by relaxing. With self-interaction taken out, the study in r²SCAN traps an electron 1.37 eV from the conduction-band bottom, at a charge of 0. Methods can differ by half an eV or more on such a carrier, even on one structure.", "At a charge of −1 the extra electrons spread widely from each of the search's usual starting structures that settled in PBEsol, whose conduction band lies too low. So four distorted starting structures were relaxed again at a k-point where that band lies 0.06 eV higher. None gave a settled structure with those electrons localised in the gap. A DX centre isn't ruled out.", "The remaining notes are on the crystal's structure and ground state.", "The crystal's relaxation moved far from the starting structure."], "on_the_method": {"known_error": "Twenty donors' levels were 0.13 eV from measured ones on average, but the eight deeper than 0.1 eV were 0.3 off and the worst 1.2."}}, "run_times": {"this_property": ["Our DFT code, r²SCAN single point (20 atoms, 36 k-points): 18 s on 4 vCPUs (AMD EPYC).", "Our DFT code, HSE06 single point with band energies (20 atoms, 20 k-points, bands at 4 k-points): 2.8 min on 16 vCPUs (Intel Xeon).", "Our DFT code, r²SCAN single point with band energies (20 atoms, 60 k-points, bands at 4 k-points): 26 s on 4 vCPUs (AMD EPYC).", "Our DFT code, r²SCAN DFPT Γ-point phonons, permittivity and Born charges with their ground state (20 atoms, 36 k-points, further k-points of its own for the field's response): 78 s on 16 vCPUs (AMD EPYC).", "pydefect, finite-size charge corrections, 31 runs: 2 to 4 s each on 4 vCPUs, summing to 77 s.", "Its runs, timed or not, include those on the perfect crystal, and the semilocal search for the defect's structures."]}}